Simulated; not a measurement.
{"formula": "Ge2O3", "space_group": "R-3", "property": "surface energy and band edges", "of": {"face": "(0 0 0 1)", "termination": "Ge, with 3 O at 1.00 Å beneath it as cut"}, "method": {"name": "r²SCAN+rVV10 on a slab, with HSE06 for the band edges that are marked so", "program": "dft", "known_error": "In our tests on ten faces, ionisation energies were on average 0.4 eV off in HSE06 and 0.8 in r²SCAN, and up to 1.1 and 1.7 too low (MgO), and seven faces' affinities 0.3 and 0.4 eV off on average, and up to 0.9 and 1.2; the surface energy is untested."}, "notes": ["Layers, chains or molecules can stay where the learned potential left them, with forces under the limit, so the outer atoms' moves are unsure.", "The cut breaks no bond between nearest neighbours.", "The slab is bare and stoichiometric. A learned potential (PET-OMat) chose its cut and starting positions, from which r²SCAN+rVV10 relaxed it, with its middle held. A reconstruction may have been missed.", "The remaining notes are on the crystal's structure and ground state.", "The gap in r²SCAN+rVV10 is typically 20 to 30% too narrow, by our tests."], "values": {"surface_energy_J_per_m2": 0.14, "cleavage_energy_meV_per_A2": 17.6, "ionisation_energy_eV": 5.7, "electron_affinity_eV": 2.5, "ionisation_energy_hse06_eV": 5.96, "electron_affinity_hse06_eV": 2.06, "gap_at_face_eV": 3.2, "tensile_surface_stress_averaged_over_directions_N_per_m": 0.0, "outer_atoms_move_out_from_slab_middle_A": {"Ge": 0.01}}, "structure": {"cell": {"a": 4.837, "c": 19.571}, "sites": [["Ge", "6c", 0, 0, 0.1042], ["Ge", "6c", 0, 0, 0.3331], ["O", "18f", 0.0007, 0.3507, 0.053]], "relaxed_in": "r²SCAN+rVV10", "starting_structure": "a calculated one from the Open Quantum Materials Database", "slab": {"atoms": 30, "thickness_A": 19.6, "surface_cell": {"a": 4.84, "b": 4.84, "gamma": 120.0}}}, "ground_state": {"method": "r²SCAN+rVV10", "program": "dft", "energy_above_hull_meV_per_atom": 105, "magnetic_order": "none"}, "run_times": {"this_property": ["The learned potential PET-OMat, first guess at the structure, which DFT may not use (10 atoms): 11 s on 4 vCPUs (AMD EPYC).", "The learned potential PET-OMat, screening and relaxations of candidate slabs (at most 128 atoms, 15 faces): 3.5 min on 16 vCPUs (Intel Xeon).", "r²SCAN+rVV10 relaxation in a fixed cell, 2 runs (16 k-points, cell with vacuum): 7 s (20 atoms, 4 steps) and 12 s (30 atoms, 2 steps) on 16 vCPUs (AMD EPYC).", "r²SCAN+rVV10 single point, 3 runs: from 8 s (20 atoms, 9 k-points, cell with vacuum) to 11 s (20 atoms, 25 k-points, cell with vacuum) on 4 vCPUs (AMD EPYC), summing to 29 s.", "r²SCAN+rVV10 single point (30 atoms, 25 k-points, cell with vacuum): 7 s on 16 vCPUs (AMD EPYC).", "r²SCAN+rVV10 single point with band energies (30 atoms, 25 k-points, bands at 14 k-points, cell with vacuum): 11 s on 16 vCPUs (AMD EPYC).", "r²SCAN+rVV10 single point with band energies, 2 runs (10 atoms, bands at 1 k-point): 6 s (49 k-points) and 6 s (81 k-points) on 4 vCPUs (AMD EPYC).", "HSE06 single point with band energies (10 atoms, 49 k-points, bands at 2 k-points): 12 s on 16 vCPUs (AMD EPYC).", "HSE06 single point (20 atoms, 9 k-points, cell with vacuum): 17 s on 16 vCPUs (AMD EPYC).", "Together these used 77 vCPU-minutes."]}}